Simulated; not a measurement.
{"formula": "CaSn2O3", "space_group": "Pnma", "property": "phonon spectrum", "method": {"name": "harmonic phonons by finite displacements in r²SCAN+rVV10", "program": "The DFT code for the forces and phonopy 4.13 for the interpolation, with our own scripts for the force constants and sums", "known_error": "In our tests of r²SCAN on insulators without moments, the highest optical frequency at Γ, without any longitudinal shift, was typically 1.3% from the measured one (91 crystals) and the entropy at 298 K 1.2% (62), with nine in ten within about 6 and 4%, but one soft polar mode was 30% too low."}, "notes": ["The force constants are from frozen waves at 8 distinct wavevectors, on a superlattice that is at least 10 Å across.", "The LO–TO splitting is from Born charges and ε∞ found by perturbation theory with r²SCAN.", "The optical frequencies at Γ are without the shift of the longitudinal modes.", "The sums over the modes are given whether or not the crystal survives to each temperature, and leave out anharmonicity and thermal expansion.", "An instability between the calculated wavevectors could be missed, as could a weak one to a uniform strain.", "The Debye temperature is that of a Debye spectrum with the same mean frequency, and can lie far from the usual one, which rests on the sound waves.", "The dispersion's lines are in the reciprocal axes of the conventional cell, and run from Γ up to the wave that doubles the primitive cell. A point with * is interpolated, which is least sure for the lowest branches, and can make a real mode imaginary. At ζ = 0 the longitudinal modes have their shift for that direction.", "Wavevectors q are in the reciprocal axes of the conventional cell.", "The values leave out spin–orbit coupling.", "The remaining notes are on the crystal's structure and ground state.", "The gap in r²SCAN+rVV10 is typically 20 to 30% too narrow, by our tests."], "caution": "Some of these results are doubtful; see the notes after them.", "structure": {"cell": {"a": 5.722, "b": 13.943, "c": 5.387}, "sites": [["Ca", "4c", 0.2269, 0.25, 0.0368], ["Sn", "8d", 0.2339, 0.6029, 0.0032], ["O", "4c", 0.3175, 0.25, 0.6193], ["O", "8d", 0.0074, 0.6429, 0.7196]], "relaxed_in": "r²SCAN+rVV10", "starting_structure": "a calculated one from the Open Quantum Materials Database"}, "values": {"has_imaginary_modes": false, "highest_frequency_cm-1": 713, "optical_frequencies_at_gamma_cm-1": [23, 26, 34, 45, 46, 81, 84, 120, 121, 122, 124, 127, 127, 130, 130, 143, 146, 146, 147, 154, 161, 163, 169, 214, 214, 219, 221, 221, 222, 223, 223, 253, 253, 256, 259, 259, 262, 276, 280, 290, 296, 296, 300, 339, 339, 341, 342, 345, 347, 369, 371, 383, 391, 393, 395, 413, 413, 421, 434, 435, 530, 532, 545, 548, 570, 642, 649, 655, 661], "highest_longitudinal_frequency_at_gamma_cm-1": 713, "frequencies_at_zone_boundary_cm-1": {"q = (0, 1/2, 0)": [14, 14, 18, 18, 32, 32, 41, 41, 83, 83, 122, 122, 122, 122, 128, 128, 130, 130, 145, 145, 146, 146, 158, 158, 166, 166, 214, 214, 221, 221, 221, 221, 225, 225, 253, 253, 257, 257, 261, 261, 278, 278, 293, 293, 299, 299, 339, 339, 343, 343, 346, 346, 370, 370, 386, 386, 394, 394, 413, 413, 435, 435, 531, 531, 547, 547, 570, 570, 645, 645, 658, 658], "q = (0, 0, 1/2)": [38, 38, 44, 44, 51, 51, 82, 82, 87, 87, 101, 101, 114, 114, 124, 124, 124, 124, 136, 136, 137, 137, 152, 152, 174, 174, 196, 196, 221, 221, 222, 222, 224, 224, 237, 237, 258, 258, 264, 264, 268, 268, 295, 295, 315, 315, 333, 333, 351, 351, 354, 354, 358, 358, 394, 394, 400, 400, 426, 426, 428, 428, 477, 477, 539, 539, 557, 557, 674, 674, 690, 690], "q = (0, 1/2, 1/2)": [40, 40, 42, 42, 51, 51, 82, 82, 87, 87, 101, 101, 114, 114, 124, 124, 124, 124, 136, 136, 137, 137, 152, 152, 174, 174, 196, 196, 221, 221, 223, 223, 223, 223, 237, 237, 258, 258, 263, 263, 268, 268, 296, 296, 315, 315, 333, 333, 351, 351, 355, 355, 357, 357, 400, 400, 400, 400, 411, 411, 438, 438, 477, 477, 539, 539, 557, 557, 674, 674, 690, 690], "q = (1/2, 0, 1/2)": [56, 56, 57, 57, 75, 75, 76, 76, 97, 97, 97, 97, 114, 114, 117, 117, 117, 117, 119, 119, 152, 152, 154, 154, 177, 177, 179, 179, 236, 236, 236, 236, 254, 254, 254, 254, 282, 282, 285, 285, 285, 285, 285, 285, 314, 314, 315, 315, 335, 335, 335, 335, 374, 374, 375, 375, 396, 396, 402, 402, 449, 449, 451, 451, 608, 608, 612, 612, 625, 625, 629, 629], "q = (1/2, 0, 0)": [56, 56, 58, 58, 62, 62, 63, 63, 99, 99, 106, 106, 118, 118, 124, 124, 125, 125, 130, 130, 142, 142, 146, 146, 196, 196, 200, 200, 246, 246, 248, 248, 249, 249, 251, 251, 271, 271, 273, 273, 283, 283, 286, 286, 309, 309, 313, 313, 334, 334, 336, 336, 389, 389, 391, 391, 395, 395, 405, 405, 423, 423, 424, 424, 612, 612, 631, 631, 639, 639, 660, 660], "q = (1/2, 1/2, 0)": [57, 57, 57, 57, 62, 62, 62, 62, 103, 103, 103, 103, 120, 120, 120, 120, 129, 129, 129, 129, 143, 143, 143, 143, 198, 198, 198, 198, 247, 247, 247, 247, 250, 250, 250, 250, 272, 272, 272, 272, 286, 286, 286, 286, 310, 310, 310, 310, 335, 335, 335, 335, 390, 390, 390, 390, 400, 400, 400, 400, 424, 424, 424, 424, 618, 618, 618, 618, 652, 652, 652, 652], "q = (1/2, 1/2, 1/2)": [57, 57, 57, 57, 76, 76, 76, 76, 97, 97, 97, 97, 114, 114, 114, 114, 120, 120, 120, 120, 153, 153, 153, 153, 178, 178, 178, 178, 236, 236, 236, 236, 254, 254, 254, 254, 283, 283, 283, 283, 286, 286, 286, 286, 314, 314, 314, 314, 335, 335, 335, 335, 374, 374, 374, 374, 399, 399, 399, 399, 450, 450, 450, 450, 610, 610, 610, 610, 627, 627, 627, 627]}, "dispersion_cm-1": {"(ζ, 0, 0)": {"ζ = 0": [0, 0, 0, 23, 26, 34, 45, 46, 81, 84, 120, 121, 122, 124, 127, 127, 130, 130, 145, 145, 147, 147, 154, 161, 163, 169, 214, 214, 219, 221, 222, 223, 223, 227, 253, 253, 256, 259, 262, 276, 280, 285, 290, 296, 296, 300, 339, 339, 341, 342, 345, 347, 369, 376, 383, 391, 393, 395, 413, 413, 421, 434, 442, 530, 532, 548, 570, 642, 649, 655, 657, 661], "ζ = 1/4*": [31, 32, 39, 45, 47, 53, 64, 67, 90, 95, 104, 111, 117, 118, 121, 125, 126, 130, 133, 140, 147, 148, 150, 153, 187, 190, 208, 212, 223, 228, 230, 231, 244, 246, 252, 254, 260, 262, 271, 274, 281, 286, 289, 290, 291, 295, 332, 336, 337, 339, 342, 343, 379, 384, 386, 390, 390, 393, 405, 418, 419, 429, 435, 459, 565, 588, 608, 636, 649, 649, 658, 661], "ζ = 1/2": [56, 56, 58, 58, 62, 62, 63, 63, 99, 99, 106, 106, 118, 118, 124, 124, 125, 125, 130, 130, 142, 142, 146, 146, 196, 196, 200, 200, 246, 246, 248, 248, 249, 249, 251, 251, 271, 271, 273, 273, 283, 283, 286, 286, 309, 309, 313, 313, 334, 334, 336, 336, 389, 389, 391, 391, 395, 395, 405, 405, 423, 423, 424, 424, 612, 612, 631, 631, 639, 639, 660, 660]}, "(0, ζ, 0)": {"ζ = 0": [0, 0, 0, 23, 26, 34, 45, 46, 81, 84, 120, 121, 122, 124, 127, 127, 130, 135, 143, 145, 147, 147, 154, 161, 163, 169, 214, 214, 219, 221, 221, 222, 223, 227, 253, 253, 256, 259, 259, 263, 276, 280, 290, 296, 296, 300, 339, 339, 341, 345, 346, 347, 369, 371, 383, 391, 393, 395, 413, 413, 434, 435, 529, 532, 545, 548, 570, 571, 642, 649, 655, 661], "ζ = 1/4*": [7, 10, 17, 20, 24, 37, 42, 44, 81, 84, 121, 122, 122, 123, 127, 128, 130, 134, 144, 145, 146, 147, 155, 160, 164, 168, 214, 214, 219, 221, 221, 222, 223, 226, 253, 253, 256, 258, 260, 262, 277, 279, 291, 295, 298, 300, 339, 340, 340, 345, 345, 347, 369, 371, 384, 389, 394, 395, 413, 413, 434, 435, 530, 532, 546, 548, 570, 571, 643, 647, 656, 660], "ζ = 1/2": [14, 14, 18, 18, 32, 32, 41, 41, 83, 83, 122, 122, 122, 122, 128, 128, 130, 130, 145, 145, 146, 146, 158, 158, 166, 166, 214, 214, 221, 221, 221, 221, 225, 225, 253, 253, 257, 257, 261, 261, 278, 278, 293, 293, 299, 299, 339, 339, 343, 343, 346, 346, 370, 370, 386, 386, 394, 394, 413, 413, 435, 435, 531, 531, 547, 547, 570, 570, 645, 645, 658, 658]}, "(0, 0, ζ)": {"ζ = 0": [0, 0, 0, 23, 26, 34, 45, 46, 81, 84, 120, 121, 122, 124, 127, 127, 130, 130, 143, 145, 147, 147, 154, 161, 163, 169, 214, 214, 219, 221, 221, 222, 223, 223, 253, 253, 256, 259, 259, 262, 276, 280, 290, 296, 296, 300, 339, 341, 342, 345, 347, 368, 369, 371, 383, 391, 395, 413, 413, 421, 434, 435, 444, 530, 532, 545, 548, 570, 642, 649, 655, 713], "ζ = 1/4*": [20, 34, 35, 42, 47, 47, 49, 56, 84, 87, 110, 116, 116, 121, 122, 125, 126, 128, 135, 138, 143, 144, 152, 157, 168, 172, 206, 206, 217, 218, 223, 224, 225, 227, 252, 253, 257, 258, 263, 264, 265, 266, 292, 297, 304, 305, 336, 337, 347, 348, 351, 362, 366, 367, 388, 395, 399, 402, 414, 416, 431, 462, 466, 490, 534, 536, 551, 553, 655, 670, 674, 706], "ζ = 1/2": [38, 38, 44, 44, 51, 51, 82, 82, 87, 87, 101, 101, 114, 114, 124, 124, 124, 124, 136, 136, 137, 137, 152, 152, 174, 174, 196, 196, 221, 221, 222, 222, 224, 224, 237, 237, 258, 258, 264, 264, 268, 268, 295, 295, 315, 315, 333, 333, 351, 351, 354, 354, 358, 358, 394, 394, 400, 400, 426, 426, 428, 428, 477, 477, 539, 539, 557, 557, 674, 674, 690, 690]}}, "density_of_states": {"bin_width_cm-1": 40, "percent_of_modes": [2, 9, 10, 13, 4, 8, 11, 8, 8, 7, 6, 3, 0, 2, 2, 3, 4, 1]}, "mean_frequency_cm-1": 275, "mean_frequency_by_element_cm-1": {"Ca": 229, "Sn": 139, "O": 381}, "debye_temperature_of_the_mean_frequency_K": 527, "widest_gap_cm-1": 0, "zero_point_energy_meV_per_atom": 51.1, "vibrational_free_energy_meV_per_atom": {"50 K": 51, "100 K": 48, "200 K": 34, "298 K": 12, "600 K": -96, "1000 K": -297}, "vibrational_entropy_J_per_K_mol_atoms": {"50 K": 2.9, "100 K": 8.1, "200 K": 18.0, "298 K": 25.8, "600 K": 41.6, "1000 K": 54.0}, "isochoric_heat_capacity_J_per_K_mol_atoms": {"50 K": 4.9, "100 K": 10.7, "200 K": 17.8, "298 K": 21.0, "600 K": 23.8, "1000 K": 24.5}, "isochoric_specific_heat_at_298_K_J_per_g_K": 0.387, "mean_on_site_force_constant_N_per_m": {"Ca": 139, "Sn": 205, "O": 159}, "rms_displacement_along_one_axis_at_298_K_Å": {"Ca": 0.1, "Sn": 0.105, "O": 0.11}, "rms_displacement_along_one_axis_at_0_K_Å": {"Ca": 0.048, "Sn": 0.039, "O": 0.061}, "rms_displacement_by_axis_at_298_K_Å": {"Ca": {"a": 0.09, "b": 0.112, "c": 0.097}, "Sn": {"a": 0.09, "b": 0.116, "c": 0.108}, "O": {"a": 0.095, "b": 0.121, "c": 0.112}}}, "ground_state": {"method": "r²SCAN+rVV10", "program": "dft", "energy_above_hull_meV_per_atom": 114, "magnetic_order": "none"}, "notes_on_the_results": {"notes": ["The zone's boundary is listed only where a wave doubles the cell. The softest mode there has 73% of its kinetic energy on Sn, 15% on O and 12% on Ca, and moves the atoms mostly along c.", "The spectrum has no gap wider than 6 cm⁻¹.", "The displacements are rough, since they rest on long waves that slide layers, chains or molecules past one another."]}, "run_times": {"this_property": ["r²SCAN+rVV10 single point, 88 runs: from 13 s (24 atoms, 64 k-points) to 74 s (48 atoms, 32 k-points) on 16 vCPUs, summing to 59 min.", "r²SCAN DFPT permittivity and Born charges with their ground state (24 atoms, 40 k-points, further k-points of its own for the field's response): 32 s on 16 vCPUs (AMD EPYC).", "phonopy, phonon spectrum and thermal properties from given force constants (24 atoms): 5 s on 4 vCPUs (AMD EPYC).", "phonopy, phonon density of states from given force constants (24 atoms): 3 s on 4 vCPUs (AMD EPYC).", "phonopy, phonon dispersion from given force constants (24 atoms): 2 s on 4 vCPUs (AMD EPYC).", "Together these used 16 vCPU-hours."]}}